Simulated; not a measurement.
{"title": "A matched pair for the selective deposition of Si: Si₂H₆, with no inhibitor, on Cl-terminated Si and on SiO₂", "precursor": "Si₂H₆ [disilane]", "series": ["Selective deposition: Si₂H₆ [disilane], with no inhibitor, on two surfaces. The first is each member in turn, and the second is amorphous SiO₂ with 4.1 OH per nm²", "Selective deposition: each precursor, with no inhibitor, on two surfaces. The first is Si(100)-(2×1), with one Cl on each dimer atom, and the second is amorphous SiO₂ with 4.1 OH per nm²"], "method": "Plane-wave PAW DFT, on periodic slabs. Learned potentials quenched any glass and proposed the poses and paths, and r²SCAN+rVV10 refined the lowest, so it gives the structures, bond lengths and charges. The other functionals' energies are single points on those structures, with hybrids only where the slab has a gap. A lower pose or path may exist, and only a few sorts of first reaction were searched.", "known_errors": "Such calculations failed our test of whether they predict a measured selectivity. A kinetic rule, which we fixed beforehand, turned their energies into a call of growth on one surface, on the other, or with no selectivity. It was right for 22 of 50 published cases (44%), where always saying “no selectivity” is right for 25. Of the 25 selective cases it got 6 and had 3 backwards, and it called 9 of the other 25 selective. Where all the functionals agreed it was right for 19 of 38. On 24 further cases it got 11, as does that same guess. This tests the slabs, the energies and that rule together, and says nothing of any one energy's accuracy. The simpler comparisons of rates that are given here weren't tested themselves, and neither they nor the methods' agreement should be read as a forecast of whether or where a film grows. Each surface is one small, ideal patch, which is taken to stay as it is. A rate is that of the most reactive site that was found, however scarce, so a face with few such sites can seem as reactive as one with many. Steps, grain boundaries, dirt, later reactions, the precursor's decomposition in the gas and the growth of nuclei are left out, so a ratio of first steps' rates isn't a film's selectivity. This method's transition states missed our check against measurements: r²SCAN+rVV10 put 18 of 19, mostly of small molecules on silicon and metals, lower against the gas than experiments do, and was off by 0.38 eV on average (76% of their mean size, or 3.7 decades in a rate at 250 °C), and rev-vdW-DF2 by 0.30 eV (59%). A second check judged r²SCAN+rVV10's mean errors by pass marks that we fixed beforehand. Its measurements are mostly of small molecules, and its desorptions mostly of weakly bound ones, near 200 K. The 55 free-energy barriers to desorption from metals were 22% off, mostly too high, which passes, but is no better than guessing one value for all (rev-vdW-DF2 was 30% off, mostly too low, and misses). Without Au and Ag r²SCAN+rVV10's error is 32%, which would miss. The 31 on bare oxides and graphite were 18% off, which passes (rev-vdW-DF2 was 29% off, and misses). The 20 prefactors of desorption were 1.5 decades off, mostly too high, which only just passes, but is no better than guessing one value for all. The 16 free-energy barriers to a first reaction on metals were 26% off, mostly too low, which misses (rev-vdW-DF2 was 26% off, mostly too low, and misses). The 14 free-energy barriers to a layer's decomposition on metals were 51% off, mostly too high, which misses, and is no better than guessing one value for all (rev-vdW-DF2 was 50% off, and misses). The worst was four times too high, in a perfect layer that left its fragments no free site, and 3 more layers gave no value. The 10 chances that a precursor reacts at a collision were 4.2 decades off, too high in 8, which misses, and is no better than guessing one value for all (rev-vdW-DF2 was 4.0 decades off, too high in 8, and misses). About half of those references are our estimates from the dose that saturates a face, whereas the calculation is for its best site. The 12 chances that H₂ or CH₄ reacts at a collision with a metal were 1.6 decades off, too high in 12, which passes (rev-vdW-DF2 was 1.0 decades off, too high in 10, and passes). The 43 full layers' densities were 27% off, which misses. On metals the outcome was right for 42 of 43 molecules that react on heating, and 18 of 27 that leave whole, which misses. Another 5 of its slowest cases hadn't ended. No rate was checked for a precursor of Mo, Ru or Hf, on a native oxide, or for any precursor on a layer. The SiO₂ slab isn't in its lowest form. The values here count from the slab as it was prepared, unless they say otherwise.", "definitions": "Energies are electronic ones, in eV, with no zero-point term. A binding energy, a top and a reaction energy count from the surface and the molecule apart, and are negative where they lie lower. A reaction's top is its highest saddle, or what stands in for one, and its products may lie higher still. Its barrier is that top above the whole molecule's bound state, as it's given. No barrier was searched between that state and the gas or a path's start, so the desorption barrier is taken as the binding's size. A reaction's values are those of the site where its path was followed, and its product may lie lower at another. A table of the fastest reaction's rates takes each method's own fastest at each temperature. A star marks what is bound to the surface, and ·H a molecule or ligand that has taken up a hydrogen.", "rates": {"about": "Rates are by transition-state theory, from each named method's energies on r²SCAN+rVV10's structures, with a value for each temperature. The spread is the range of the methods' logarithms. rev-vdW-DF2 and optB88-vdW are close kin, so their agreement shows little. Gases are ideal, with their translation, rigid rotation, symmetry number and spin. Calculated vibrations are r²SCAN+rVV10's harmonic ones, of the whole molecule and of the surface's light atoms that it engages. A small imaginary one counts as real, and any under 50 cm⁻¹ is raised to that. Estimated vibrations come from a rule of ours, which turns a gas's rigid motions into soft vibrations and is fitted to calculated ones, so their prefactors are only typical ones. On 919 calculated states, most of them outside that fit, it misses the free energy's thermal part by 12% on average (about 13-fold in a rate at 280 °C), and by far more with bulky ligands, so it's shifted to match a like calculated state where there is one. Every site is taken to cover 0.2 nm², to match the calculated one, to ignore its neighbours and to trap each molecule that strikes it while it's empty. Desorption follows from that by detailed balance. “At once” marks a constant over kT/h, about 10¹³ s⁻¹, where this theory fails and no spread is given. A reaction's rate is how fast an unreacted site is converted for good, if that were its only reaction. A product can fall back until its by-product leaves, or until a further step uses it up, which is assumed to take a second. Only the time that a site spends unreacted is counted, so a rate can exceed that step's. The rate includes the wait for a molecule, so it can't exceed the collisions, and methods that all reach that limit may still differ on the barrier. Tunnelling, other conformers and a weakly bound molecule's free gliding are left out, so the spread isn't the whole error. These are single steps on an ideal face, and not rates of growth.", "celsius": [400, 500, 600], "pressures_Pa": {"precursor": 10}}, "surfaces": {"Cl-terminated Si": {"is": "Si(100)-(2×1), with one Cl on each dimer atom", "slab's_band_edges_from_the_vacuum_eV": {"r²SCAN+rVV10": {"highest_filled": -6.22, "lowest_empty": -4.71}, "HSE06-D3(BJ)": {"highest_filled": -6.55, "lowest_empty": -4.6}}}, "SiO₂": {"is": "amorphous SiO₂ with 4.1 OH per nm²", "note": "This is one patch of 1.5 nm² of one glass, whose sites differ from each other and from other patches'. It has strained small rings, and hollows about 5 Å deep.", "slab's_band_edges_from_the_vacuum_eV": {"r²SCAN+rVV10": {"highest_filled": -8.15, "lowest_empty": -1.93}, "HSE06-D3(BJ)": {"highest_filled": -9.09, "lowest_empty": -1.75}}}}, "precursor_on_the_clean_surfaces": {"Cl-terminated Si": {"cell": "1.18 nm², 80 atoms before the gas, 2×2 k-points and 510 eV", "doubts": ["Some of these results are doubtful; see the notes after them."], "whole_molecule": {"held_by": "no bond or hydrogen bond, going by distances", "shortest_distances_Å": {"its Si to the face's Cl": 3.67}, "binding_energy_eV": {"r²SCAN+rVV10": -0.23, "rev-vdW-DF2": -0.22, "optB88-vdW": -0.33, "HSE06-D3(BJ)": -0.3, "ωB97M-V": -0.28, "spread": "0.11 eV (48%)"}, "vibrations": "calculated", "desorption": {"log10_rate_constant_per_second": {"r²SCAN+rVV10": ["at once", "at once", "at once"], "rev-vdW-DF2": ["at once", "at once", "at once"], "optB88-vdW": [13.1, "at once", "at once"], "HSE06-D3(BJ)": ["at once", "at once", "at once"], "ωB97M-V": ["at once", "at once", "at once"]}}}, "fastest_reaction_by_r²SCAN+rVV10_at_500_C": {"equation": "Cl* + Si₂H₆ → H* + SiH₂(SiH₃)Cl", "sort": "a swap of its H for the face's Cl", "lengths_at_its_top_Å": {"Cl–Si, parting": 2.86, "Si–H, parting": 1.59, "Si–Cl, forming": 3.06, "H–Si, forming": 1.68}, "barrier_eV": {"r²SCAN+rVV10": 1.58, "rev-vdW-DF2": 1.45, "optB88-vdW": 1.48, "HSE06-D3(BJ)": 1.53, "ωB97M-V": 1.53, "spread": "0.13 eV (8%)"}, "top_eV": {"r²SCAN+rVV10": 1.35, "rev-vdW-DF2": 1.23, "optB88-vdW": 1.15, "HSE06-D3(BJ)": 1.23, "ωB97M-V": 1.25, "spread": "0.20 eV (15%)"}, "reaction_energy_with_the_by_product_in_the_gas_eV": {"r²SCAN+rVV10": 0.0, "rev-vdW-DF2": 0.02, "optB88-vdW": 0.04, "HSE06-D3(BJ)": 0.04, "ωB97M-V": 0.0, "spread": "0.04 eV"}, "desorption_barrier_of_the_by_product_eV": {"r²SCAN+rVV10": 0.27, "rev-vdW-DF2": 0.26, "optB88-vdW": 0.38, "HSE06-D3(BJ)": 0.36, "ωB97M-V": 0.32, "spread": "0.12 eV (44%)"}, "vibrations": "calculated", "log10_prefactor_per_second_at_500_C": 11.2}, "log10_rate_of_the_fastest_reaction_per_site_per_second": {"r²SCAN+rVV10": [-10.0, -8.6, -7.5], "rev-vdW-DF2": [-9.1, -7.8, -6.8], "optB88-vdW": [-8.5, -7.3, -6.3], "HSE06-D3(BJ)": [-9.1, -7.8, -6.7], "ωB97M-V": [-9.2, -7.9, -6.9], "spread": [1.5, 1.3, 1.2]}, "other_reactions": [{"equation": "Si₂H₆ → SiH₂(SiH₃)* + H*, opening one of the face's Si–Si bonds", "doubts": ["Some of these results are doubtful; see the notes after them."], "r²SCAN+rVV10": {"top_eV": 1.92, "reaction_energy_eV": 0.65}, "notes_on_the_results": {"doubts": ["At 500 °C its product mostly falls back.", "A stretch of its way has no located saddle, and a higher one may lie there."]}}, {"equation": "Cl* + Si₂H₆ → SiH₃* + SiH₃Cl", "doubts": ["Some of these results are doubtful; see the notes after them."], "r²SCAN+rVV10": {"top_eV": 2.14, "reaction_energy_with_the_by_product_in_the_gas_eV": -0.3}, "notes_on_the_results": {"doubts": ["A stretch of its way has no located saddle, and a higher one may lie there.", "One of its bonds parts where no saddle was located, so its saddle is that of another stage."]}}], "notes_on_the_results": {"doubts": ["The search for poses also met a reacted state (Si₂H₆ → SiH₃* + SiH₃(Cl)*, with what it took from the face in brackets) at about -0.5 eV in r²SCAN+rVV10, below the bound molecule and every product on the surface that is given. No path to it is given, so the molecule may be held more firmly than these values and rates suggest."]}}, "SiO₂": {"cell": "1.45 nm², 101 atoms before the gas, 1×1 k-points and 540 eV", "whole_molecule": {"held_by": "1 dihydrogen bond between its H and the face's H", "shortest_distances_Å": {"its H to the face's H": 1.79}, "binding_energy_eV": {"r²SCAN+rVV10": -0.51, "rev-vdW-DF2": -0.51, "optB88-vdW": -0.71, "HSE06-D3(BJ)": -0.66, "ωB97M-V": -0.56, "spread": "0.20 eV (39%)"}, "vibrations": "calculated", "desorption": {"log10_prefactor_per_second_at_500_C": 14.9, "log10_rate_constant_per_second": {"r²SCAN+rVV10": [12.4, 12.7, 13.0], "rev-vdW-DF2": [12.3, 12.7, 12.9], "optB88-vdW": [10.9, 11.4, 11.8], "HSE06-D3(BJ)": [11.2, 11.7, 12.1], "ωB97M-V": [12.0, 12.4, 12.7], "spread": [1.5, 1.3, 1.2]}}}, "fastest_reaction_by_r²SCAN+rVV10_at_500_C": {"equation": "O–H* + Si₂H₆ → O–SiH₂(SiH₃)* + H₂", "sort": "exchange of its H with the face's O–H", "lengths_at_its_top_Å": {"O–H, parting": 1.17, "Si–H, parting": 1.73, "H–H, forming": 1.04, "Si–O, forming": 1.82}, "barrier_eV": {"r²SCAN+rVV10": 1.56, "rev-vdW-DF2": 1.55, "optB88-vdW": 1.6, "HSE06-D3(BJ)": 1.67, "ωB97M-V": 1.83, "spread": "0.28 eV (18%)"}, "top_eV": {"r²SCAN+rVV10": 1.05, "rev-vdW-DF2": 1.04, "optB88-vdW": 0.9, "HSE06-D3(BJ)": 1.01, "ωB97M-V": 1.27, "spread": "0.37 eV (35%)"}, "reaction_energy_with_the_by_product_in_the_gas_eV": {"r²SCAN+rVV10": -0.98, "rev-vdW-DF2": -0.98, "optB88-vdW": -1.22, "HSE06-D3(BJ)": -1.02, "ωB97M-V": -1.03, "spread": "0.24 eV (24%)"}, "desorption_barrier_of_the_by_product_eV": {"r²SCAN+rVV10": 0.04, "rev-vdW-DF2": 0.04, "optB88-vdW": 0.06, "HSE06-D3(BJ)": 0.06, "ωB97M-V": 0.05, "spread": "0.02 eV"}, "vibrations": "calculated", "log10_prefactor_per_second_at_500_C": 10.6}, "log10_rate_of_the_fastest_reaction_per_site_per_second": {"r²SCAN+rVV10": [-7.7, -6.7, -5.9], "rev-vdW-DF2": [-7.6, -6.6, -5.9], "optB88-vdW": [-6.5, -5.7, -5.0], "HSE06-D3(BJ)": [-7.4, -6.4, -5.7], "ωB97M-V": [-9.3, -8.1, -7.2], "spread": [2.8, 2.4, 2.2]}, "other_reactions": [{"equation": "O–H* + Si₂H₆ → O–SiH₃* + SiH₄", "doubts": ["Some of these results are doubtful; see the notes after them."], "r²SCAN+rVV10": {"top_eV": 1.33, "reaction_energy_with_the_by_product_in_the_gas_eV": -1.11}, "notes_on_the_results": {"doubts": ["Its saddle is DFT's version of a proposed path's top, and wasn't joined to the reactants and the product, so a higher one may lie on the way."]}}]}}, "comparison": {"about": "These are calculated steps on ideal slabs, and no forecast of whether or where a film grows, even where the methods agree. A rule that we built on such steps called 22 of 50 published cases of selective deposition rightly (44%), where always saying “no selectivity” gets 25. What follows comes from the same states as the rates above. The precursor's uptake is how often an empty site gains it for at least a second. Where the bound molecule stays that long, every collision is assumed to count, less any that a calculated saddle before that state turns back. Otherwise it's the collisions times the chance of its likeliest reaction that leaves its central atom there. It has a range where a product can fall back or carry that atom off, or where the whole molecule, if it ignored its neighbours, would fill most sites but leaves within a second, as the further step that uses that state up takes a second or no time. Where r²SCAN+rVV10 has a by-product leave within that second, its calculated exit is the further step, and gives no range.", "log10_of_the_precursor's_uptake_on_Cl-terminated Si_over_that_on_SiO₂": {"r²SCAN+rVV10": ["-8.3 to -2.3", "-7.1 to -1.9", "-6.1 to -1.5"], "rev-vdW-DF2": ["-7.5 to -1.5", "-6.4 to -1.1", "-5.5 to -0.9"], "optB88-vdW": ["-8.3 to -2.0", "-7.0 to -1.6", "-6.1 to -1.3"], "HSE06-D3(BJ)": ["-7.7 to -1.7", "-6.6 to -1.3", "-5.7 to -1.0"], "ωB97M-V": ["-6.3 to 0.1", "-5.3 to 0.2", "-4.6 to 0.3"], "spread": [2.4, 2.1, 1.8]}, "at_500_C": "By r²SCAN+rVV10, on Cl-terminated Si the precursor is taken up by reacting (Cl* + Si₂H₆ → SiH₃* + SiH₃Cl), at under 10^-10 s⁻¹, or at about 10^-9 s⁻¹ if the product of another path (Cl* + Si₂H₆ → H* + SiH₂(SiH₃)Cl), which can fall back or desorb, is used up at once. On Cl-terminated Si part of that reaction's way has no calculated top, so the rate may be too high. On Cl-terminated Si a reaction whose path wasn't found could be faster. On SiO₂ the precursor is taken up by reacting (O–H* + Si₂H₆ → O–SiH₂(SiH₃)* + H₂), at about 10^-7 s⁻¹. Its calculated uptake is at least tenfold faster on SiO₂ by r²SCAN+rVV10, rev-vdW-DF2, optB88-vdW and HSE06-D3(BJ), but left undecided between the two by ωB97M-V. It's under 10^-4 s⁻¹ on both by all 5 methods."}, "run_times": {"about": "Measured hours of all the calculations that this pair draws on, most of which other records share. A card is a GPU.", "programs": ["dft", "dft", "PET-MAD-S 1.6.0", "simple-dftd3 1.7"], "r²SCAN+rVV10": {"core_hours": 284.94}, "rev-vdW-DF2": {"core_hours": 7.43}, "optB88-vdW": {"core_hours": 8.66}, "HSE06-D3(BJ)": {"core_hours": 50.03, "card_hours": 0.01}, "ωB97M-V": {"core_hours": 165.44, "card_hours": 0.02}, "searches, and other runs": {"core_hours": 113.02, "card_hours": 0.2}}}